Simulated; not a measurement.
{"formula": "Hf2FeCu3Al2", "space_group": "P3m1", "property": "magnetic ground state among collinear orders", "method": {"name": "r²SCAN", "program": "dft", "known_error": "On metals of V to Ni other than oxides and halides in our tests, it told rightly whether a magnet has a net moment or is an antiferromagnet in 82 of 96, made strong magnets' net moments 14% too large on average, and gave moments to 13 of 22 that have no magnetic order. Its competing phases and elements may have used any of our builds. Put on one zero, their energies agreed within 0.13 meV per atom in nine of ten, but about one magnetic run in fifty ended in another state."}, "notes": ["The moments are spins alone, and a site's is that within a sphere whose radius is about 0.4 of its atom's shortest bond.", "A label such as Hf1 counts that element's sites, in the structure's order.", "The values with spin–orbit coupling rest on a further run, with no atom moved and the spins started along c. All the others leave it out.", "r²SCAN puts the magnetic metals Cr, Fe and Co too low in energy beside many of their compounds, so one that has been made can seem unstable, most of all where that element is among its competing phases.", "Plain r²SCAN's moments in the antiferromagnetic metals that we tested were about right where the measured ones are large, but 1 to 2 μB too high where those are about 2 μB or less. Plain r²SCAN also gives moments, small or large, to many metals that have no magnetic order."], "caution": "Some of these results are doubtful; see the notes after them.", "structure": {"cell": {"a": 4.158, "c": 8.013}, "sites": [["Hf", "1a", 0, 0, 0], ["Hf", "1b", "1/3", "2/3", 0.4917], ["Fe", "1a", 0, 0, 0.3354], ["Cu", "1a", 0, 0, 0.6605], ["Cu", "1b", "1/3", "2/3", 0.1577], ["Cu", "1b", "1/3", "2/3", 0.8342], ["Al", "1c", "2/3", "1/3", 0.2481], ["Al", "1c", "2/3", "1/3", 0.7518]], "relaxed_in": "r²SCAN", "starting_structure": "a calculated one from the Open Quantum Materials Database"}, "values": {"magnetic_order": "antiferromagnetic", "kind_of_order_is_decided_in_this_method": false, "net_moment_μB_per_formula_unit": 0.0, "site_moments_μB": {"Hf1": [0.09, -0.09], "Hf2": [0.14, -0.14], "Fe": [1.66, -1.66]}, "with_spin_orbit": {"sizes_of_spin_moments_μB": {"Fe": 1.66}}, "without_it_on_the_same_k_points": {"sizes_of_spin_moments_μB": {"Fe": 1.66}}, "list_of_orders": [{"order": "the ground state's order (spins opposed in none of the Fe–Fe pairs at 4.16 Å and all at 8.01 Å)", "energy_meV_per_magnetic_atom": -5.6}, {"order": "spins opposed in none of the Fe–Fe pairs at 4.16 Å and half at 8.01 Å", "energy_meV_per_magnetic_atom": -3.3}, {"order": "parallel spins", "energy_meV_per_magnetic_atom": 0}, {"order": "spins opposed in 1/3 of the Fe–Fe pairs at 4.16 Å and all at 8.01 Å", "energy_meV_per_magnetic_atom": 19.6}]}, "ground_state": {"method": "r²SCAN", "program": "dft", "energy_above_hull_meV_per_atom": 90}, "notes_on_the_results": {"notes": ["By their coarse meshes of k-points, the list's energies can be several meV off.", "The magnetic order is undecided, since the lowest states are too close to rank with confidence. One of them has a net moment of 1.3 μB per formula unit, and the values are for another. Spins are parallel out to 7.20 Å, and opposed in all of the Fe–Fe pairs at 8.01 Å and in none at 8.32 Å. The spins form alternating (001) layers, 8.0 Å apart.", "This is the lowest state found from 13 collinear starts. The list's distances and energies, per Fe, are from rougher runs with fewer k-points, on the structure relaxed from parallel spins. With the full k-points, and relaxed only where that promised a gain, this state lies 1.1 meV per Fe below parallel spins. Relaxing this order promised next to no gain, so its structure is the one to which the parallel start relaxed. The list leaves out further states, from +20 up."]}}